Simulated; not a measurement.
{"formula": "SrZnBiH", "space_group": "P3m1", "property": "relaxed structure and formation energy", "method": {"name": "r²SCAN", "program": "dft", "known_error": "On compounds other than oxides and halides in our tests, it missed measured formation enthalpies by 0.06 eV per atom and volumes by 1.6% on average. Its competing phases and elements may have used any of our builds. Put on one zero, their energies agreed within 0.13 meV per atom in nine of ten, but about one magnetic run in fifty ended in another state."}, "notes": ["A learned potential took the relaxation's first steps, and DFT finished it. No distortion of lower symmetry was looked for, except any that an order of spins or orbitals brings, so the crystal may be unstable against one.", "The values with spin–orbit coupling rest on a further run, with no atom moved. All the others leave it out. In our tests on four compounds of Pb, formation energies lay 0.12 eV per atom below measured enthalpies on average without the coupling, and 0.03 below with it.", "The hull is built from a list of measured and predicted phases of these elements, in the same method. Most of those were relaxed by a learned potential and then loosely by DFT, which in a few left the potential's cell as it was.", "Without spin–orbit coupling, which lowers free atoms of Tl, Pb, Bi and Po, the cohesive energy is too high.", "The formation energy leaves out zero-point energy, which matters with so much hydrogen.", "The formation energy is relative to fcc Sr (ferromagnetic in r²SCAN, unlike the real metal; the moments lower that metal by about 8 meV per Sr atom), hcp Zn, rhombohedral Bi and H₂ molecules.", "Our list of phases has no other structure of this formula, so none was compared.", "Its two gaps alone don't show whether spin–orbit coupling has inverted the bands.", "Without spin–orbit coupling, the gap in r²SCAN of a compound of Pb, Bi or Po can be far wider than the real one, as it is in PbTe and Bi₂Te₃.", "With spin–orbit coupling a gap in r²SCAN is usually too narrow, unless the bands are inverted, so it needn't be nearer the real one than the gap without."], "values": {"formation_energy_eV_per_atom": -0.626, "energy_above_hull_meV_per_atom": 0, "cohesive_energy_eV_per_atom": 2.6, "band_gap_eV": 0.83, "gap_is_direct": true, "least_direct_gap_eV": 0.83, "density_g_per_cm3": 6.69, "volume_Å3_per_atom": 22.54, "magnetic_order": "none", "formation_energy_with_spin_orbit_eV_per_atom": -0.604, "band_gap_with_spin_orbit_eV": 0.29, "least_direct_gap_with_spin_orbit_eV": 0.29, "dimensions_of_bonding": 3, "is_polar": true, "nearest_neighbours_Å": {"Zn–H": 1.69, "Sr–H": 2.63, "Zn–Bi": 2.73}, "neighbours": {"Sr": "3 H at 2.63 Å, 3 Zn at 3.28 Å and 3 Bi at 3.49 Å [SrH₃ trigonal plane; 3 more Bi at 3.81 Å]", "Zn": "1 H at 1.69 Å, 3 Bi at 2.73 Å and 3 Sr at 3.28 Å", "Bi": "3 Zn at 2.73 Å and 3 Sr at 3.49 Å [3 more Sr at 3.81 Å]", "H": "1 Zn at 1.69 Å and 3 Sr at 2.63 Å"}, "lowest_mixture_of_other_formulas": [{"formula": "Sr2ZnBi2", "space_group": "Ibam", "share_of_atoms": 0.45, "formation_energy_eV_per_atom": -0.863, "structure_is_by_analogy": true}, {"formula": "SrZnH4", "space_group": "Pnma", "share_of_atoms": 0.375, "formation_energy_eV_per_atom": -0.417, "structure_is_by_analogy": true}, {"formula": "Sr4Zn51", "space_group": "R-3", "share_of_atoms": 0.105, "formation_energy_eV_per_atom": -0.219, "structure_is_from": "the Materials Project"}, {"formula": "Bi", "share_of_atoms": 0.07}], "energy_above_that_mixture_meV_per_atom": -59}, "structure": {"cell": {"a": 4.524, "c": 5.086}, "sites": [["Sr", "1a", 0, 0, 0], ["Zn", "1b", "1/3", "2/3", 0.3907], ["Bi", "1c", "2/3", "1/3", 0.5455], ["H", "1b", "1/3", "2/3", 0.0593]], "relaxed_in": "r²SCAN", "before_relaxation": {"source": "a calculated one from the Alexandria database", "space_group": "P3m1", "cell": {"a": 4.566, "c": 5.099}, "sites": [["Sr", "1a", 0, 0, 0], ["Zn", "1b", "1/3", "2/3", 0.387], ["Bi", "1c", "2/3", "1/3", 0.5462], ["H", "1b", "1/3", "2/3", 0.0513]]}}, "notes_on_the_results": {"notes": ["Through its 3 H, Sr shares corners with 6 Sr (Sr–H–Sr 119°). That count leaves out Zn and Bi.", "The relaxed crystal is itself among the listed phases, one from Alexandria.", "No moments survive from a start with parallel spins.", "The band gap is direct, at A."]}, "run_times": {"relaxation_and_ground_state": ["The learned potential PET-MAD, first guess at the structure, which DFT may not use (4 atoms): 11 s on 4 vCPUs (Intel Xeon).", "r²SCAN single point, 3 runs (4 atoms): from 6 s (144 k-points) to 9 s (486 k-points) on 4 vCPUs (Intel Xeon), summing to 23 s.", "r²SCAN relaxation, 2 runs (4 atoms): 14 s (5×5×5 k-mesh, 5 steps) and 16 s (486 k-points, 4 steps) on 4 vCPUs (Intel Xeon).", "r²SCAN single point with band energies, 3 runs (4 atoms, 288 k-points): from 7 s (bands at 11 k-points) to 19 s (bands at 189 k-points) on 4 vCPUs (Intel Xeon), summing to 33 s.", "r²SCAN+SOC single point with band energies (4 atoms, 144 k-points, bands at 8 k-points): 11 s on 4 vCPUs (Intel Xeon).", "r²SCAN+SOC single point with band energies (4 atoms, 144 k-points, with a search for the band edges over many further k-points): 9 s on 16 vCPUs (Intel Xeon).", "Together these used 9.6 vCPU-minutes."]}}